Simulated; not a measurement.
{"formula": "Lu4CoB13", "space_group": "P4/mnc", "property": "orbital make-up of the electronic states", "method": {"name": "r²SCAN, with Löwdin's projections of the states", "program": "our DFT code", "known_error": "In our tests on 61 crystals, our DFT code and VASP agreed within 0.05 eV on a centre and 1 point on a share nine times in ten, but another choice of orbitals often changes a share by 10 to 60% of itself, and typically moves a centre by 0.1 eV, or by 0.3 for an early metal's d and 0.7 for a metal's p."}, "notes": ["Our DFT code projects the states on free atoms' orbitals, made orthogonal by Löwdin's method, and our own script averages over energy, so counts and shares are approximate.", "A shell's centre is the mean energy of the middle 80% of its filled states, over all its element's atoms, and its marks are the means around their 10% and 90% points. Its count includes its share of the bonds, so a formally empty shell has one too.", "Energies are from the Fermi level, and states are counted down to −12 eV, or −17 for Lu 5d and B 2p. A shell may have gaps between its marks, so its centre is a mean and needn't be a level. Weight in a distant band can pull a mark far out, and the centre too.", "Densities of states are of both spins, and are converged to about 5%, except beside narrow peaks and in dips. Those at the Fermi level are averaged over about 0.1 eV, so beside a steep edge they take in its tail.", "The rest of the states lies in shells that aren't named, such as most elements' outer s, or in no orbital, as between the atoms. Most metals' empty p shells aren't projected on, so their neighbours' counts and shares take in part of that weight.", "The d shell of Lu is wide enough to take in part of the neighbours' states, so its weight in the filled states and at the Fermi level can be too high.", "r²SCAN puts Lu's filled 4f levels too high, so their centre is too shallow.", "These states are calculated without spin–orbit coupling, which would split Lu 4f.", "The remaining notes are on the crystal's structure and ground state.", "r²SCAN puts the magnetic metals Cr, Fe and Co too low in energy beside many of their compounds, so one that has been made can seem unstable, most of all where that element is among its competing phases."], "caution": "The crystal's structure or ground state is in some doubt; see the notes after the results.", "structure": {"cell": {"a": 7.193, "c": 6.721}, "sites": [["Lu", "8h", 0.1849, 0.3197, 0], ["Co", "2a", 0, 0, 0], ["B", "2b", 0, 0, 0.5], ["B", "8g", 0.0895, 0.5895, 0.25], ["B", "16i", 0.039, 0.8288, 0.2534]], "relaxed_in": "r²SCAN", "starting_structure": "a measured one from the Crystallography Open Database"}, "values": {"filled_shells": {"Lu 5d": {"electrons_per_atom": 2.2, "centre_eV": -4.35, "lower_mark_eV": -10.1, "upper_mark_eV": -0.8}, "Lu 4f": {"electrons_per_atom": 14.0, "centre_eV": -4.17, "lower_mark_eV": -4.3, "upper_mark_eV": -4.0}, "Co 3d": {"electrons_per_atom": 7.8, "centre_eV": -2.36, "lower_mark_eV": -4.9, "upper_mark_eV": -0.7}, "B 2p": {"electrons_per_atom": 2.4, "centre_eV": -4.6, "lower_mark_eV": -9.8, "upper_mark_eV": -1.3}}, "states_at_the_fermi_level_per_eV_per_atom": 0.23, "mean_states_per_eV_per_atom_in_ranges_from_the_fermi_level": {"−1.5 to 0 eV": 0.31, "−0.3 to 0 eV": 0.32, "0 to 0.3 eV": 0.22, "0 to 1.5 eV": 0.16}, "shares_at_the_fermi_level_percent": {"B 2p": 42, "Lu 5d": 28, "Co 3d": 24, "Lu 4f": 1, "the rest": 4}, "states_at_the_fermi_level_per_eV_per_atom_of_its_element": {"Lu 5d": 0.29, "Lu 4f": 0.01, "Co 3d": 0.99, "B 2p": 0.13}}, "ground_state": {"method": "r²SCAN", "program": "our DFT code", "energy_above_hull_meV_per_atom": 100, "magnetic_order": "none"}, "notes_on_the_results": {"notes": ["Within 1.5 eV of the Fermi level the density of states, per eV and atom and averaged over about 0.1 eV, is highest (0.52) at −1.10 eV. Within 1.5 eV of the Fermi level it is lowest (0.090) at +1.40 eV.", "The remaining notes are on the crystal's structure and ground state.", "Its volume ends 9% smaller and its cell's c ends 11% shorter than in the measured structure from which it began, which is beyond the usual error."]}, "run_times": {"this_property": ["Our DFT code, r²SCAN single point with density of states (36 atoms, 150 k-points, 810-point k-mesh for the density of states): 56 s on 16 vCPUs (AMD EPYC)."]}}